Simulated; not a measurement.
{"formula": "Li8SbS6", "space_group": "R-3", "property": "relaxed structure and formation energy", "method": {"name": "r²SCAN", "program": "dft", "known_error": "On compounds other than oxides and halides in our tests, it missed measured formation enthalpies by 0.06 eV per atom and volumes by 1.6% on average. Its competing phases and elements may have used any of our builds. Put on one zero, their energies agreed within 0.13 meV per atom in nine of ten, but about one magnetic run in fifty ended in another state."}, "notes": ["A learned potential took the relaxation's first steps, and DFT finished it. No distortion of lower symmetry was looked for, except any that an order of spins or orbitals brings, so the crystal may be unstable against one.", "The values with spin–orbit coupling rest on a further run, with no atom moved and the spins started along c. All the others leave it out.", "The hull is built from a list of measured and predicted phases of these elements, in the same method. Most of those were relaxed by a learned potential and then loosely by DFT, which in a few left the potential's cell as it was.", "A label such as Li1 counts that element's sites, in the structure's order.", "The formation energy is relative to bcc Li, rhombohedral Sb and orthorhombic S₈.", "The relaxed crystal is itself among the listed phases, one from the Materials Project.", "Its gap is called direct or indirect in the zone of the magnetic cell, which is twice as large as the crystal's primitive cell and folds its bands.", "r²SCAN can choose the wrong magnetic order, or give one to a crystal that really has none."], "caution": "Some of these results are doubtful; see the notes after them.", "values": {"formation_energy_eV_per_atom": -1.211, "energy_above_hull_meV_per_atom": 67, "cohesive_energy_eV_per_atom": 3.4, "band_gap_eV": 0.18, "gap_is_direct": false, "least_direct_gap_eV": 0.34, "density_g_per_cm3": 2.42, "volume_Å3_per_atom": 16.9, "magnetic_order": "antiferromagnetic", "kind_of_order_is_decided_in_this_method": false, "net_moment_μB_per_formula_unit": 0.0, "formation_energy_with_spin_orbit_eV_per_atom": -1.209, "band_gap_with_spin_orbit_eV": 0.18, "dimensions_of_bonding": 3, "is_polar": false, "nearest_neighbours_Å": {"Li–S": 2.39, "Sb–S": 2.65}, "neighbours": {"Li1": "6 S (3 at 2.65 and 3 at 2.91 Å) [LiS₆ octahedron, angles 84 to 96°]", "Li2": "4 S at 2.39 to 2.48 Å [LiS₄ tetrahedron, angles 103 to 119°]", "Sb": "6 S at 2.65 Å [SbS₆ octahedron]", "S": "6 Li at 2.39 to 2.91 Å and 1 Sb at 2.65 Å"}, "shortest_distances_of_other_pairs_Å": {"Li–Li": 2.82, "Li–Sb": 3.3}, "lowest_mixture_of_other_formulas": [{"formula": "Li2S", "space_group": "Fm-3m", "share_of_atoms": 0.5, "formation_energy_eV_per_atom": -1.511, "structure_is_from": "the Materials Project"}, {"formula": "Li3SbS4", "space_group": "Pmn2_1", "share_of_atoms": 0.267, "formation_energy_eV_per_atom": -0.995, "structure_is_from": "the Materials Project"}, {"formula": "Li3SbS3", "space_group": "Pna2_1", "share_of_atoms": 0.233, "formation_energy_eV_per_atom": -1.103, "structure_is_from": "the Materials Project"}], "energy_above_that_mixture_meV_per_atom": 67}, "structure": {"cell": {"a": 6.824, "c": 18.86}, "sites": [["Li", "6c", 0, 0, 0.3412], ["Li", "18f", 0.007, 0.318, 0.2121], ["Sb", "3a", 0, 0, 0], ["S", "18f", 0.0098, 0.3549, 0.7471]], "relaxed_in": "r²SCAN", "before_relaxation": {"source": "a calculated one from the Materials Project", "space_group": "R-3", "cell": {"a": 6.869, "c": 18.955}, "sites": [["Li", "6c", 0, 0, 0.3443], ["Li", "18f", 0.0062, 0.3149, 0.2124], ["Sb", "3a", 0, 0, 0], ["S", "18f", 0.0087, 0.3566, 0.7474]]}}, "notes_on_the_results": {"notes": ["Through its 6 S, Li1 shares edges with 9 Li and 3 Sb, and corners with 12 Li (Li–S–Li 122 to 165°). Through its 4 S, Li2 shares edges with 5 Li and 1 Sb, and corners with 10 Li (Li–S–Li 101 to 165°) and 2 Sb. Through its 6 S, Sb shares edges with 12 Li, and corners with 12 Li.", "Learned potentials relaxed some other structures of this formula and put them higher, and DFT didn't calculate them, so one may still be lower. The nearest is in space group P6_3cm, and is estimated to lie about 15 meV per atom higher.", "The magnetic order is undecided, since the lowest states are too close to rank with confidence.", "Spin–orbit coupling changes the gap by at most a third, and on average narrows the direct gaps by under a third of the least one, so the bands are taken not to be inverted by it.", "In r²SCAN, a gap as narrow as this crystal's is often half the real one, or less."]}, "run_times": {"relaxation_and_ground_state": ["The learned potential PET-MAD, first guess at the structure, which DFT may not use (15 atoms): 16 s on 4 vCPUs (AMD EPYC).", "r²SCAN single point, 2 runs (15 atoms): 9 s (5×5×5 k-mesh, light settings) and 15 s (50 k-points, spin-polarised) on 4 vCPUs (Intel Xeon).", "r²SCAN single point, 9 runs (spin-polarised): from 7 s (15 atoms, 200 k-points, light settings) to 62 s (30 atoms, 256 k-points) on 16 vCPUs (Intel Xeon), summing to 3.0 min.", "r²SCAN relaxation (15 atoms, 196 k-points, spin-polarised, 5 steps): 16 s on 16 vCPUs (Intel Xeon).", "r²SCAN single point with band energies, 3 runs (30 atoms, spin-polarised): from 21 s (24 k-points, bands at 14 k-points) to 1.8 min (256 k-points, bands at 52 k-points) on 16 vCPUs (Intel Xeon), summing to 3.9 min.", "r²SCAN+SOC single point with band energies, 2 runs (30 atoms, 24 k-points): 43 s (with a search for the band edges over many further k-points) and 75 s (bands at 14 k-points) on 16 vCPUs (Intel Xeon).", "Together these used 2.5 vCPU-hours."]}}